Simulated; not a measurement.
{"formula": "TaSe2", "space_group": "P6_3mc", "property": "plasma frequency and Fermi velocity", "method": {"name": "r²SCAN+rVV10", "program": "The DFT code and BoltzTraP2 26.3.1", "known_error": "In our tests on 28 metals, its plasma frequencies missed the measured ones by 13% in the median and were mostly too high, most of all in the magnets Fe and FeSn, at 1.7 and 2.6 times the measured."}, "notes": ["BoltzTraP2 interpolated the bands from 1044 irreducible k-points. The sums over the Fermi surface are at 300 K, without spin–orbit coupling. The plasma frequency is Drude's, unscreened. All electrons are taken to have one mean free path λ, which isn't calculated. Correlations that make electrons heavier are left out.", "These are the figures of the magnetic order that is given, and can change much with that order.", "The remaining notes are on the crystal's structure and ground state.", "The magnetic orders were compared without spin–orbit coupling, which is strong on Ta, and can change which is lowest."], "caution": "The crystal's structure or ground state is in some doubt; see the notes after the results.", "structure": {"cell": {"a": 3.455, "c": 25.879}, "sites": [["Ta", "2b", "1/3", "2/3", 0], ["Ta", "2b", "1/3", "2/3", 0.2493], ["Se", "2a", 0, 0, 0.0642], ["Se", "2a", 0, 0, 0.4355], ["Se", "2b", "1/3", "2/3", 0.685], ["Se", "2b", "1/3", "2/3", 0.8136]], "relaxed_in": "r²SCAN+rVV10", "starting_structure": "a calculated one from the Materials Project"}, "values": {"plasma_frequency_eV": 2.06, "rms_fermi_velocity_1e5_m_per_s": 2.81, "resistivity_times_mean_free_path_1e-16_ohm_m2": 35.5, "lowest_plasma_frequency_eV": 1.15, "highest_plasma_frequency_eV": 2.39, "resistivity_times_mean_free_path_along_best_axis_1e-16_ohm_m2": 25.4, "resistivity_times_mean_free_path_along_worst_axis_1e-16_ohm_m2": 167, "spin_polarisation_of_current_percent": 16}, "measured": ["Measured on TaSe2 (P63/mmc): plasma energy 0.746 eV (single crystal, along c, polarised reflectivity).", "Measured on TaSe2 (P63/mmc): plasma energy 0.746 eV (along c, from the spectral weight below 2,000 cm⁻¹, by infrared reflectivity, on a single crystal)."], "ground_state": {"method": "r²SCAN+rVV10", "program": "dft", "energy_above_hull_meV_per_atom": 0, "magnetic_order": "ferromagnetic", "kind_of_order_is_decided_in_this_method": false}, "notes_on_the_results": {"notes": ["The plasma frequency is 2.39 eV in the ab plane and 1.15 along c, with a root mean square of 2.06.", "The resistivity times λ is 25.4 × 10⁻¹⁶ Ω m² in the ab plane and 167 along c, with a harmonic mean of 35.5.", "The mean plasma frequency is 1.57 eV for the majority spin and 1.34 eV for the minority spin, which add in squares. In these sums the two spins have 0.14 and 0.32 states per eV and atom, with root-mean-square velocities of 3.89 and 2.18 × 10⁵ m/s. With one relaxation time, the current's spin polarisation is 16%, in favour of the majority spin.", "The remaining notes are on the crystal's structure and ground state.", "The magnetic order is undecided, since the lowest states are too close to rank with confidence. DFT often gives a metal weak moments that the real one lacks, so this one's may not be real.", "Spin–orbit coupling takes the ground state's density of states at the Fermi level from 0.45 to 0.61 per eV per atom. So large a change may come from a sharp peak, and is then unreliable.", "Spin–orbit coupling takes the ground state's largest spin moment from 0.41 to 0.27 μB."]}, "run_times": {"this_property": ["r²SCAN+rVV10 single point with band energies, 10 runs (12 atoms, 392 k-points, spin-polarised): from 76 s (bands at 48 k-points) to 3.5 min (bands at 522 k-points) on 16 vCPUs (AMD EPYC), summing to 23 min.", "BoltzTraP2, band interpolation and Boltzmann transport, 5 runs (12 atoms, 10 bands): from 3 s (48 irreducible k-points) to 12 s (1,044 irreducible k-points) on 4 vCPUs, summing to 28 s.", "Together these used 6.1 vCPU-hours."]}}